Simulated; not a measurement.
{"series": "Ions by the loss of Cl from MCl2(thf), in the gas", "what_changes": "the central atom, M", "about": "These values are gathered from the members' own records, and the series may have further members that aren't given here. A pair of members is compared in the methods that have both. The methods disagree on it if two put it in opposite orders, each by more than any stated margin, and it's otherwise too close to tell if one is within that margin. Signs are counted likewise. A percentage is null where the mean size is within the margin. Agreement between methods doesn't show that they're right.", "quantities": [{"quantity": "the threshold at 0 K of dissociative attachment, with the electron on what is lost, in eV", "methods_and_checks": ["A threshold is the least energy that an electron has to bring for the parts at rest, with no barrier or resonance calculated, and a negative one means that the step gives out energy. Single points in PySCF, in a triple-zeta basis with diffuse functions (quadruple zeta for CCSD(T)), on ωB97X-D3(BJ) structures, with a shared spin–orbit shift and, unless the value is vertical, zero-point energy. A member may never have been made. Each ion has the lowest form that any start reached. Other isomers weren't searched for, and may lie lower. Thresholds of attachment aren't checked against measurements."], "members": [{"member": "e⁻ + CoCl2(thf) → CoCl(thf) + Cl⁻", "note": "In the reference determinant of B2GP-PLYP-D3(BJ), CoCl(thf) is a mixture of spins (⟨S²⟩ is 2.24, against 2.00 for a pure triplet), which makes B2GP-PLYP-D3(BJ) less sure.", "ωB97M-V": 0.24, "PBE0-D3(BJ)": 0.37, "r²SCAN-D4": 0.26, "B2GP-PLYP-D3(BJ)": 0.18}, {"member": "e⁻ + NiCl2(thf) → NiCl(thf) + Cl⁻", "ωB97M-V": -0.21, "PBE0-D3(BJ)": -0.12, "r²SCAN-D4": 0.03, "B2GP-PLYP-D3(BJ)": -0.67}, {"member": "e⁻ + ZnCl2(thf) → ZnCl(thf) + Cl⁻", "ωB97M-V": 1.08, "PBE0-D3(BJ)": 1.07, "r²SCAN-D4": 1.03, "B2GP-PLYP-D3(BJ)": 1.09}, {"member": "e⁻ + SiCl2(thf) → SiCl(thf) + Cl⁻", "ωB97M-V": 0.97, "PBE0-D3(BJ)": 0.85, "r²SCAN-D4": 0.82, "B2GP-PLYP-D3(BJ)": 0.89, "CCSD(T)": 0.91}, {"member": "e⁻ + GeCl2(thf) → GeCl(thf) + Cl⁻", "ωB97M-V": 0.59, "PBE0-D3(BJ)": 0.6, "r²SCAN-D4": 0.6, "B2GP-PLYP-D3(BJ)": 0.62}, {"member": "e⁻ + SnCl2(thf) → SnCl(thf) + Cl⁻", "ωB97M-V": 0.56, "PBE0-D3(BJ)": 0.58, "r²SCAN-D4": 0.59, "B2GP-PLYP-D3(BJ)": 0.61}], "agreement": {"margin": 0.05, "all methods": {"on_each_member's_sign": {"agree": 5, "disagree": 0, "too_close_to_tell": 1}, "on_each_pair's_order": {"agree": 14, "disagree": 0, "too_close_to_tell": 1}}, "PBE0-D3(BJ) against ωB97M-V": {"on_each_member's_sign": {"agree": 6, "disagree": 0}, "on_each_pair's_order": {"agree": 14, "disagree": 0, "too_close_to_tell": 1}, "mean_difference": 0.02, "mean_absolute_difference_as_percent_of_the_mean_size": 10.4, "mean_absolute_difference_in_changes_between_members_as_percent_of_their_mean_size": 18.0}, "r²SCAN-D4 against ωB97M-V": {"on_each_member's_sign": {"agree": 5, "disagree": 0, "too_close_to_tell": 1}, "on_each_pair's_order": {"agree": 14, "disagree": 0, "too_close_to_tell": 1}, "mean_difference": 0.0167, "mean_absolute_difference_as_percent_of_the_mean_size": 13.7, "mean_absolute_difference_in_changes_between_members_as_percent_of_their_mean_size": 25.4}, "B2GP-PLYP-D3(BJ) against ωB97M-V": {"on_each_member's_sign": {"agree": 6, "disagree": 0}, "on_each_pair's_order": {"agree": 14, "disagree": 0, "too_close_to_tell": 1}, "mean_difference": -0.085, "mean_absolute_difference_as_percent_of_the_mean_size": 18.9, "mean_absolute_difference_in_changes_between_members_as_percent_of_their_mean_size": 34.0}}}, {"quantity": "the threshold at 0 K of dissociative ionisation, in eV", "methods_and_checks": ["A threshold is the least energy that an electron has to bring for the parts at rest, with no barrier or resonance calculated, and a negative one means that the step gives out energy. Single points in PySCF, in a triple-zeta basis with diffuse functions (quadruple zeta for CCSD(T)), on ωB97X-D3(BJ) structures, with a shared spin–orbit shift and, unless the value is vertical, zero-point energy. A member may never have been made. Each ion has the lowest form that any start reached. Other isomers weren't searched for, and may lie lower. The check that follows covers only the members that are marked as within it. On 16 measured thresholds of dissociative ionisation (of halomethanes, three hydrides and three carbonyls), ωB97M-V is off by a mean of 0.25 eV (2.1%), which passes the limit of 3% that was set beforehand, as do its trends."], "members": [{"member": "e⁻ + CoCl2(thf) → CoCl(thf)⁺ + Cl + 2 e⁻", "ωB97M-V": 10.78, "PBE0-D3(BJ)": 10.67, "r²SCAN-D4": 10.78, "B2GP-PLYP-D3(BJ)": 10.66}, {"member": "e⁻ + NiCl2(thf) → NiCl(thf)⁺ + Cl + 2 e⁻", "ωB97M-V": 10.8, "PBE0-D3(BJ)": 10.71, "r²SCAN-D4": 10.76, "B2GP-PLYP-D3(BJ)": 10.73}, {"member": "e⁻ + SiCl2(thf) → SiCl(thf)⁺ + Cl + 2 e⁻", "ωB97M-V": 10.01, "PBE0-D3(BJ)": 10.08, "r²SCAN-D4": 10.11, "B2GP-PLYP-D3(BJ)": 9.94, "CCSD(T)": 10.0}, {"member": "e⁻ + GeCl2(thf) → GeCl(thf)⁺ + Cl + 2 e⁻", "ωB97M-V": 10.04, "PBE0-D3(BJ)": 10.06, "r²SCAN-D4": 10.12, "B2GP-PLYP-D3(BJ)": 9.96}, {"member": "e⁻ + SnCl2(thf) → SnCl(thf)⁺ + Cl + 2 e⁻", "ωB97M-V": 10.03, "PBE0-D3(BJ)": 9.99, "r²SCAN-D4": 10.08, "B2GP-PLYP-D3(BJ)": 9.93}], "agreement": {"margin": 0.05, "all methods": {"on_each_member's_sign": {"agree": 5, "disagree": 0}, "on_each_pair's_order": {"agree": 6, "disagree": 0, "too_close_to_tell": 4}}, "PBE0-D3(BJ) against ωB97M-V": {"on_each_member's_sign": {"agree": 5, "disagree": 0}, "on_each_pair's_order": {"agree": 6, "disagree": 0, "too_close_to_tell": 4}, "mean_difference": -0.03, "mean_absolute_difference_as_percent_of_the_mean_size": 0.6, "mean_absolute_difference_in_changes_between_members_as_percent_of_their_mean_size": 20.2}, "r²SCAN-D4 against ωB97M-V": {"on_each_member's_sign": {"agree": 5, "disagree": 0}, "on_each_pair's_order": {"agree": 6, "disagree": 0, "too_close_to_tell": 4}, "mean_difference": 0.038, "mean_absolute_difference_as_percent_of_the_mean_size": 0.5, "mean_absolute_difference_in_changes_between_members_as_percent_of_their_mean_size": 15.5}, "B2GP-PLYP-D3(BJ) against ωB97M-V": {"on_each_member's_sign": {"agree": 5, "disagree": 0}, "on_each_pair's_order": {"agree": 6, "disagree": 0, "too_close_to_tell": 4}, "mean_difference": -0.088, "mean_absolute_difference_as_percent_of_the_mean_size": 0.9, "mean_absolute_difference_in_changes_between_members_as_percent_of_their_mean_size": 5.6}}}, {"quantity": "the threshold at 0 K of dissociative attachment, with the electron on what remains, in eV", "methods_and_checks": ["A threshold is the least energy that an electron has to bring for the parts at rest, with no barrier or resonance calculated, and a negative one means that the step gives out energy. Single points in PySCF, in a triple-zeta basis with diffuse functions (quadruple zeta for CCSD(T)), on ωB97X-D3(BJ) structures, with a shared spin–orbit shift and, unless the value is vertical, zero-point energy. A member may never have been made. Each ion has the lowest form that any start reached. Other isomers weren't searched for, and may lie lower. Thresholds of attachment aren't checked against measurements."], "members": [{"member": "e⁻ + CoCl2(thf) → CoCl(thf)⁻ (as loosely held pieces) + Cl", "note": "CoCl(thf)⁻ has 1 stretched or broken Co–O bond (5.59 Å). Without the long bond, its pieces are CoCl (Hirshfeld charge -0.84) and C4H8O (Hirshfeld charge -0.16). So this value isn't comparable with an intact ion's.", "ωB97M-V": 3.49, "PBE0-D3(BJ)": 3.46, "r²SCAN-D4": 3.42, "B2GP-PLYP-D3(BJ)": 3.66}, {"member": "e⁻ + NiCl2(thf) → NiCl(thf)⁻ (as loosely held pieces) + Cl", "note": "NiCl(thf)⁻ has 1 stretched or broken Ni–O bond (5.55 Å). Without the long bond, its pieces are NiCl (Hirshfeld charge -0.84) and C4H8O (Hirshfeld charge -0.16). So this value isn't comparable with an intact ion's. The methods disagree on the spin of NiCl(thf)⁻: the singlet is lower in B2GP-PLYP-D3(BJ), by up to 0.50 eV. The relaxed NiCl(thf)⁻ is taken as the triplet in every method.", "ωB97M-V": 3.13, "PBE0-D3(BJ)": 3.15, "r²SCAN-D4": 3.3, "B2GP-PLYP-D3(BJ)": 3.45}, {"member": "e⁻ + SiCl2(thf) → SiCl(thf)⁻ (as loosely held pieces) + Cl", "note": "SiCl(thf)⁻ has 1 stretched or broken Si–O bond (5.66 Å). Without the long bond, its pieces are SiCl (Hirshfeld charge -0.85) and C4H8O (Hirshfeld charge -0.15). So this value isn't comparable with an intact ion's.", "ωB97M-V": 3.92, "PBE0-D3(BJ)": 3.59, "r²SCAN-D4": 3.56, "B2GP-PLYP-D3(BJ)": 3.74, "CCSD(T)": 3.66}, {"member": "e⁻ + GeCl2(thf) → GeCl(thf)⁻ (as loosely held pieces) + Cl", "note": "GeCl(thf)⁻ has 1 stretched or broken Ge–O bond (5.73 Å). Without the long bond, its pieces are GeCl (Hirshfeld charge -0.84) and C4H8O (Hirshfeld charge -0.16). So this value isn't comparable with an intact ion's.", "ωB97M-V": 3.33, "PBE0-D3(BJ)": 3.2, "r²SCAN-D4": 3.21, "B2GP-PLYP-D3(BJ)": 3.33}, {"member": "e⁻ + SnCl2(thf) → SnCl(thf)⁻ (as loosely held pieces) + Cl", "note": "SnCl(thf)⁻ has 1 stretched or broken Sn–O bond (5.93 Å). Without the long bond, its pieces are SnCl (Hirshfeld charge -0.85) and C4H8O (Hirshfeld charge -0.15). So this value isn't comparable with an intact ion's.", "ωB97M-V": 3.18, "PBE0-D3(BJ)": 3.05, "r²SCAN-D4": 3.08, "B2GP-PLYP-D3(BJ)": 3.21}], "agreement": {"margin": 0.05, "all methods": {"on_each_member's_sign": {"agree": 5, "disagree": 0}, "on_each_pair's_order": {"agree": 8, "disagree": 1, "too_close_to_tell": 1}}, "PBE0-D3(BJ) against ωB97M-V": {"on_each_member's_sign": {"agree": 5, "disagree": 0}, "on_each_pair's_order": {"agree": 8, "disagree": 0, "too_close_to_tell": 2}, "mean_difference": -0.12, "mean_absolute_difference_as_percent_of_the_mean_size": 3.8, "mean_absolute_difference_in_changes_between_members_as_percent_of_their_mean_size": 42.3}, "r²SCAN-D4 against ωB97M-V": {"on_each_member's_sign": {"agree": 5, "disagree": 0}, "on_each_pair's_order": {"agree": 8, "disagree": 1, "too_close_to_tell": 1}, "mean_difference": -0.096, "mean_absolute_difference_as_percent_of_the_mean_size": 4.8, "mean_absolute_difference_in_changes_between_members_as_percent_of_their_mean_size": 58.7}, "B2GP-PLYP-D3(BJ) against ωB97M-V": {"on_each_member's_sign": {"agree": 5, "disagree": 0}, "on_each_pair's_order": {"agree": 8, "disagree": 1, "too_close_to_tell": 1}, "mean_difference": 0.068, "mean_absolute_difference_as_percent_of_the_mean_size": 4.1, "mean_absolute_difference_in_changes_between_members_as_percent_of_their_mean_size": 61.9}}}]}